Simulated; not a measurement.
{"formula": "Pd7P3", "space_group": "R-3", "property": "Bader charges", "method": {"name": "r²SCAN, with Bader's analysis of the density", "program": "our DFT code", "known_error": "In our tests on over 100 crystals, our DFT code's and VASP's mean charges of an element differed by 0.01 e in the median, and by about 0.3 e at most, in perchlorates, where our DFT code's match a calculation with all the electrons."}, "notes": ["Sites are numbered by element in the order of the structure's list, and are given only where an element's atoms differ by 0.05 e or more.", "A Bader charge is not an oxidation state: in a salt it's usually smaller, and in an alloy it also counts how the atoms share the space.", "Our own script averages the atoms' charges, and gives any maximum of the density on a bond between two like atoms of a non-metal or metalloid to those atoms.", "Electrons between the atoms, as in an electride, count as an atom's unless the density has a maximum there."], "structure": {"cell": {"a": 11.984, "c": 7.126}, "sites": [["Pd", "6c", 0, 0, 0.1989], ["Pd", "18f", 0.0307, 0.2364, 0.3818], ["Pd", "18f", 0.072, 0.5736, 0.6516], ["P", "18f", 0.0089, 0.1931, 0.7177]], "relaxed_in": "r²SCAN", "starting_structure": "a calculated one from the Materials Project"}, "values": {"mean_charges_e": {"Pd": 0.0, "P": 0.0}, "charges_of_unlike_sites_e": {"Pd1": -0.05, "Pd2": 0.08, "Pd3": -0.07}, "mean_basin_volumes_Å3": {"Pd": 15.5, "P": 13.0}}, "ground_state": {"method": "r²SCAN", "program": "our DFT code", "energy_above_hull_meV_per_atom": 5, "magnetic_order": "none"}, "notes_on_the_results": {"notes": ["The remaining notes are on the crystal's structure and ground state.", "The crystal's relaxation began in space group R3 with 20 atoms in the primitive cell, and ended within 0.03 Å of the higher symmetry of space group R-3."]}, "run_times": {"this_property": ["Our DFT code, r²SCAN single point with Bader charges (20 atoms, 7×7×7 k-mesh): 33 s on 16 vCPUs (AMD EPYC)."]}}